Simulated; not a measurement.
{"formula": "BaPd2Ge", "space_group": "Pmmn", "property": "relaxed structure and formation energy", "method": {"name": "r²SCAN", "program": "dft", "known_error": "On alloys and other crystals with few anions or none in our tests, it missed measured formation enthalpies by 0.05 eV per atom and volumes by 1.5% on average. Its competing phases and elements may have used any of our builds. Put on one zero, their energies agreed within 0.13 meV per atom in nine of ten, but about one magnetic run in fifty ended in another state."}, "notes": ["A learned potential took the relaxation's first steps, and DFT finished it. No distortion of lower symmetry was looked for, except any that an order of spins or orbitals brings, so the crystal may be unstable against one.", "The hull is built from a list of measured and predicted phases of these elements, in the same method. Most of those were relaxed by a learned potential and then loosely by DFT, which in a few left the potential's cell as it was.", "In our tests the cohesive energies of 22 transition metals missed by 0.4 eV per atom on average, and a compound carries its elements' errors in proportion.", "The states at the Fermi level are averaged over about 0.1 eV.", "The formation energy is relative to bcc Ba, fcc Pd (ferromagnetic in r²SCAN, unlike the real metal; the moments lower that metal by about 10 meV per Pd atom) and diamond Ge.", "Our list of phases has no other structure of this formula, so none was compared."], "structure": {"origin_choice": 2, "cell": {"a": 4.413, "b": 7.056, "c": 6.069}, "sites": [["Ba", "2a", 0.25, 0.25, 0.1335], ["Pd", "4e", 0.25, 0.0571, 0.6186], ["Ge", "2b", 0.25, 0.75, 0.3916]], "relaxed_in": "r²SCAN", "before_relaxation": {"source": "a calculated one from the Alexandria database", "space_group": "Pmmn", "origin_choice": 2, "cell": {"a": 4.418, "b": 7.169, "c": 6.127}, "sites": [["Ba", "2a", 0.25, 0.25, 0.1321], ["Pd", "4e", 0.25, 0.0569, 0.6204], ["Ge", "2b", 0.25, 0.75, 0.3924]]}}, "values": {"formation_energy_eV_per_atom": -0.71, "energy_above_hull_meV_per_atom": 23, "cohesive_energy_eV_per_atom": 4.24, "band_gap_eV": 0.0, "states_at_fermi_level_per_eV_per_atom": 0.38, "unenhanced_sommerfeld_coefficient_mJ_per_K2_per_mol_of_atoms": 0.9, "density_g_per_cm3": 7.43, "volume_Å3_per_atom": 23.62, "magnetic_order": "none", "dimensions_of_bonding": 3, "is_polar": false, "nearest_neighbours_Å": {"Pd–Ge": 2.57, "Ba–Pd": 3.24}, "neighbours": {"Ba": "8 Pd (2 at 3.24, 2 at 3.41 and 4 at 3.44 Å) and 6 Ge (2 at 3.63, 2 at 3.86 and 2 at 3.88 Å)", "Pd": "3 Ge (1 at 2.57 and 2 at 2.59 Å), 3 Pd (1 at 2.72 and 2 at 2.75 Å) and 4 Ba (1 at 3.24, 1 at 3.41 and 2 at 3.44 Å)", "Ge": "6 Pd (2 at 2.57 and 4 at 2.59 Å) and 6 Ba (2 at 3.63, 2 at 3.86 and 2 at 3.88 Å)"}, "lowest_mixture_of_other_formulas": [{"formula": "BaPd3Ge", "space_group": "I4_1md", "share_of_atoms": 0.625, "formation_energy_eV_per_atom": -0.681, "structure_is_by_analogy": true}, {"formula": "BaPdGe", "space_group": "P2_13", "share_of_atoms": 0.375, "formation_energy_eV_per_atom": -0.822, "structure_is_by_analogy": true}], "energy_above_that_mixture_meV_per_atom": 23}, "notes_on_the_results": {"notes": ["The relaxed crystal is itself among the listed phases, one from Alexandria.", "No lower state came from starting with parallel spins."]}, "run_times": {"relaxation_and_ground_state": ["The learned potential PET-MAD, first guess at the structure, which DFT may not use (8 atoms): 14 s on 4 vCPUs (AMD EPYC).", "r²SCAN single point, 5 runs (8 atoms): from 5 s (200 k-points, light settings) to 27 s (200 k-points, spin-polarised, light settings) on 4 vCPUs, summing to 74 s.", "r²SCAN relaxation (8 atoms, 192 k-points, 5 steps): 8 s on 16 vCPUs (Intel Xeon).", "r²SCAN single point with band energies (8 atoms, 240 k-points, bands at 212 k-points): 35 s on 4 vCPUs (Intel Xeon).", "Together these used 10 vCPU-minutes."]}}